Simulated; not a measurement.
{"formula": "Y8NiSn2", "space_group": "C2/m", "property": "orbital make-up of the electronic states", "method": {"name": "r²SCAN, with Löwdin's projections of the states", "program": "our DFT code", "known_error": "In our tests on 61 crystals, our DFT code and VASP agreed within 0.05 eV on a centre and 1 point on a share nine times in ten, but another choice of orbitals often changes a share by 10 to 60% of itself, and typically moves a centre by 0.1 eV, or by 0.3 for an early metal's d and 0.7 for a metal's p."}, "notes": ["Our DFT code projects the states on free atoms' orbitals, made orthogonal by Löwdin's method, and our own script averages over energy, so counts and shares are approximate.", "A shell's centre is the mean energy of the middle 80% of its filled states, over all its element's atoms, and its marks are the means around their 10% and 90% points. Its count includes its share of the bonds, so a formally empty shell has one too.", "Energies are from the Fermi level, and states are counted down to −12 eV, or −17 for Y 4d, Sn 5s and Sn 5p. A shell may have gaps between its marks, so its centre is a mean and needn't be a level. Weight in a distant band can pull a mark far out, and the centre too.", "Densities of states are of both spins, and are converged to about 5%, except beside narrow peaks and in dips. Those at the Fermi level are averaged over about 0.1 eV, so beside a steep edge they take in its tail.", "The rest of the states lies in shells that aren't named, such as most elements' outer s, or in no orbital, as between the atoms. Most metals' empty p shells aren't projected on, so their neighbours' counts and shares take in part of that weight.", "The d shell of Y is wide enough to take in part of the neighbours' states, so its weight in the filled states and at the Fermi level can be too high.", "These states are calculated without spin–orbit coupling, which would split Sn 5p."], "values": {"filled_shells": {"Y 4d": {"electrons_per_atom": 2.1, "centre_eV": -1.37, "lower_mark_eV": -3.6, "upper_mark_eV": -0.2}, "Ni 3d": {"electrons_per_atom": 8.8, "centre_eV": -2.08, "lower_mark_eV": -2.4, "upper_mark_eV": -1.5}, "Sn 5s": {"electrons_per_atom": 1.3, "centre_eV": -7.66, "lower_mark_eV": -8.1, "upper_mark_eV": -6.3}, "Sn 5p": {"electrons_per_atom": 3.2, "centre_eV": -2.33, "lower_mark_eV": -3.5, "upper_mark_eV": -1.0}}, "states_at_the_fermi_level_per_eV_per_atom": 0.78, "mean_states_per_eV_per_atom_in_ranges_from_the_fermi_level": {"−1.5 to 0 eV": 0.83, "−0.3 to 0 eV": 0.89, "0 to 0.3 eV": 0.85, "0 to 1.5 eV": 1.06}, "shares_at_the_fermi_level_percent": {"Y 4d": 81, "Ni 3d": 5, "Sn 5p": 3, "the rest": 10}, "states_at_the_fermi_level_per_eV_per_atom_of_its_element": {"Y 4d": 0.87, "Ni 3d": 0.44, "Sn 5s": 0.01, "Sn 5p": 0.15}}, "structure": {"cell": {"a": 19.062, "b": 4.847, "c": 6.846, "beta": 101.66}, "sites": [["Y", "4i", 0.0923, 0, 0.4832], ["Y", "4i", 0.1421, 0, 0.0129], ["Y", "4i", 0.2811, 0, 0.6749], ["Y", "4i", 0.4872, 0, 0.2156], ["Ni", "2a", 0, 0, 0], ["Sn", "4i", 0.3194, 0, 0.2378]], "relaxed_in": "r²SCAN", "starting_structure": "a calculated one from the Alexandria database"}, "ground_state": {"method": "r²SCAN", "program": "our DFT code", "energy_above_hull_meV_per_atom": 113, "magnetic_order": "none"}, "notes_on_the_results": {"notes": ["Within 1.5 eV of the Fermi level the density of states, per eV and atom and averaged over about 0.1 eV, is highest (1.43) at +0.70 eV. Within 1.5 eV of the Fermi level it is lowest (0.45) at the lower end of that range."]}, "run_times": {"this_property": ["Our DFT code, r²SCAN single point with density of states (11 atoms, 384 k-points, 1,960-point k-mesh for the density of states): 92 s on 16 vCPUs (Intel Xeon)."]}}